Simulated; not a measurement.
{"formula": "SrCaNiF6", "space_group": "P-31c", "property": "band gap", "method": {"name": "HSE06, without phonons or spin–orbit coupling", "program": "dft", "known_error": "In our tests on 44 magnetic insulators of 3d metals, HSE06 missed the measured gap, mostly an edge of absorption, by 0.7 eV on average, and was usually too wide."}, "notes": ["Excitations within a partly filled d shell can absorb light far below this gap.", "Coordinates of k are in the reciprocal axes of the conventional cell.", "The remaining notes are on the crystal's structure and ground state.", "r²SCAN+U can choose the wrong magnetic order, or give one to a crystal that really has none."], "caution": "The crystal's structure or ground state is in some doubt; see the notes after the results.", "values": {"band_gap_eV": 6.62, "gap_type": "direct", "valence_top_at": "M", "conduction_bottom_at": "M", "least_direct_gap_eV": 6.62, "sizes_of_the_largest_moments_within_atomic_spheres_μB": {"Ni": 1.76}}, "structure": {"cell": {"a": 5.57, "c": 10.249}, "sites": [["Sr", "2b", 0, 0, 0], ["Ca", "2c", "1/3", "2/3", 0.25], ["Ni", "2d", "2/3", "1/3", 0.25], ["F", "12i", 0.0311, 0.3689, 0.6397]], "relaxed_in": "r²SCAN+U (U = 2.4 eV on Ni)", "starting_structure": "a calculated one from the Alexandria database"}, "ground_state": {"method": "r²SCAN+U", "program": "dft", "energy_above_hull_meV_per_atom": 71, "band_gap_eV": 5.53, "magnetic_order": "ferromagnetic", "kind_of_order_is_decided_in_this_method": false}, "notes_on_the_results": {"notes": ["Both edges belong to the minority spin.", "The valence bands are as high at a point near k = (0.5, −0.25, 0.25), to within 0.01 eV.", "The remaining notes are on the crystal's structure and ground state.", "The magnetic order is undecided, since the lowest states are too close to rank with confidence."]}, "run_times": {"this_property": ["HSE06 single point with band energies (18 atoms, 32 k-points, bands at 3 k-points, spin-polarised): 60 s on 16 vCPUs (AMD EPYC)."]}}